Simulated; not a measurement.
{"formula": "Sr3PtIn3Ge2", "space_group": "P-62m", "property": "plasma frequency and Fermi velocity", "method": {"name": "r²SCAN", "program": "The DFT code and BoltzTraP2 26.3.1", "known_error": "In our tests on 28 metals, its plasma frequencies missed the measured ones by 13% in the median and were mostly too high, most of all in the magnets Fe and FeSn, at 1.7 and 2.6 times the measured."}, "notes": ["BoltzTraP2 interpolated the bands from 96 irreducible k-points. The sums over the Fermi surface are at 300 K, without spin–orbit coupling. The plasma frequency is Drude's, unscreened. All electrons are taken to have one mean free path λ, which isn't calculated. Correlations that make electrons heavier are left out."], "structure": {"cell": {"a": 7.558, "c": 4.606}, "sites": [["Sr", "3f", 0.4166, 0, 0], ["Pt", "1a", 0, 0, 0], ["In", "3g", 0.7621, 0, 0.5], ["Ge", "2d", "1/3", "2/3", 0.5]], "relaxed_in": "r²SCAN", "starting_structure": "a calculated one from the Alexandria database"}, "values": {"plasma_frequency_eV": 2.86, "rms_fermi_velocity_1e5_m_per_s": 4.89, "resistivity_times_mean_free_path_1e-16_ohm_m2": 32.4, "lowest_plasma_frequency_eV": 2.47, "highest_plasma_frequency_eV": 3.03, "resistivity_times_mean_free_path_along_best_axis_1e-16_ohm_m2": 29.4, "resistivity_times_mean_free_path_along_worst_axis_1e-16_ohm_m2": 40.5}, "ground_state": {"method": "r²SCAN", "program": "dft", "energy_above_hull_meV_per_atom": 39, "magnetic_order": "none"}, "notes_on_the_results": {"notes": ["The plasma frequency is 3.03 eV in the ab plane and 2.47 along c, with a root mean square of 2.86. On their own k-mesh, these sums have 0.33 states per eV and atom at the Fermi level.", "The resistivity times λ is 29.4 × 10⁻¹⁶ Ω m² in the ab plane and 40.5 along c, with a harmonic mean of 32.4."]}, "run_times": {"this_property": ["r²SCAN single point with band energies (9 atoms, 243 k-points, bands at 42 k-points): 30 s on 4 vCPUs (AMD EPYC).", "r²SCAN single point with band energies, 2 runs (9 atoms, 243 k-points): 10 s (bands at 96 k-points) and 23 s (bands at 320 k-points) on 16 vCPUs (AMD EPYC).", "BoltzTraP2, band interpolation and Boltzmann transport, 2 runs (9 atoms, 4 bands): 4 s (42 irreducible k-points) and 5 s (96 irreducible k-points) on 4 vCPUs (AMD EPYC).", "Together these used 11 vCPU-minutes."]}}